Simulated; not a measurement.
{"material": "amorphous Al₆₉Hf₃₁ oxide", "family": "amorphous high-κ oxides", "design": {"base": "Al", "second": "Hf", "second_percent": 31, "third": null, "third_percent": 0, "fourth": null, "fourth_percent": 0, "nitrogen": 0}, "nominal_atomic_percent": {"Al": 25.99, "Hf": 11.68, "O": 62.34}, "method": "One cell of this glass, which learned potentials quenched from the melt and DFT then relaxed. One cell's values scatter about the glass's. Springs kept the hot anions from pairing. So fast a quench leaves more disorder than a real glass has, and the composition may really crystallise or unmix. VASP then calculated the cells in r²SCAN+rVV10 at one k-point, without spin. A cell counts as relaxed if no force is over 0.15 eV/Å. A learned potential proposes how the ions follow a strain or a field, and directions in which it slides are pinned. That can leave one cell's modulus a fifth too high. The moduli are Voigt's averages, an upper bound. Neighbours are counted within 1.32 times the cation's usual distance to its three nearest anions, and their means are over the cations. The mean bond length averages each kind of bond's median. The formation energy is from the elements' crystals and molecules, whose runs had their own cutoff and k-meshes, with no correction. The electrons' responses are plain r²SCAN's. The spectrum is of independent electrons on a finer mesh, with the empty bands raised by HSE06's shift. Tauc's line is fitted where α is 30,000 to 200,000 per cm, and no gap is given where it ends well below the cells' lowest transitions. The index is at 633 nm, from ε∞ in a finite field, with that spectrum's dispersion.", "check_against_measurements": {"summary": "Against measurements on dense films and bulk glasses of oxides and oxynitrides, this method's mean error, and its root-mean-square error in a change, were: density 1% low and 5% (45 cases); Young's modulus 18% low and 21% (29 cases); index 1% high and 3% (34 cases); dielectric constant κ 3% low and 37% (76 cases); Tauc gap 13% low and 23% (31 cases, and 1 with no value). Over amorphous materials of all sorts, they were 1% high and 2% for 50 bond lengths, and 1% high and 13% for 53 coordination numbers. No formation energy or thermal conductivity was compared.", "properties": {"density": {"bar": "met", "least_change_taken_as_resolved": "12%"}, "Young's modulus": {"bar": "missed, with an error in a change of 21% (23% among films), against a bar of 11% and 64% for predicting no change", "least_change_taken_as_resolved": "26%"}, "refractive index": {"bar": "missed, with an error in a change of 4.1% among films, against a bar of 3.5% and 19% for predicting no change", "least_change_taken_as_resolved": "7%"}, "dielectric constant κ": {"bar": "missed, with an error in a change of 37% (45% among films), against a bar of 15% and 90% for predicting no change", "least_change_taken_as_resolved": "57%"}, "Tauc gap": {"bar": "missed, with an error in a change of 23%, against a bar of 9% and 39% for predicting no change", "least_change_taken_as_resolved": "26%"}, "mean bond length": {"bar": "missed, with an error in a change of 2.7% among films, against a bar of 2% and 22% for predicting no change", "least_change_taken_as_resolved": "4%"}, "mean coordination number": {"bar": "missed, with an error in a change of 13% (15% among films), against a bar of 10% and 69% for predicting no change", "least_change_taken_as_resolved": "17%"}}}, "atoms_in_the_cell": {"Al": 26, "Hf": 12, "O": 63}, "density_g_per_cm3": 5.967, "youngs_modulus_gpa": 193.886, "mean_coordination": 5.5, "mean_bond_length_angstrom": 1.946, "formation_energy_ev_per_atom": -3.419, "static_dielectric_constant": 13.386, "refractive_index": 1.872, "tauc_gap_ev": 5.91, "bulk_modulus_gpa": 145.607, "shear_modulus_gpa": 75.851, "electronic_dielectric_constant": 3.433, "hse06_gap_between_levels_at_gamma_ev": 5.938, "failures": [], "structure_from_the_learned_potential": {"cubic_cell_side_angstrom": 10.245, "positions_angstrom": {"Al": [[2.416, 1.141, 9.27], [4.214, 9.715, 4.898], [1.352, 8.477, 5.677], [5.973, 2.889, 5.311], [9.613, 2.056, 1.685], [9.82, 9.047, 8.168], [9.031, 6.562, 9.427], [6.046, 6.753, 9.656], [3.958, 2.192, 3.593], [8.472, 1.242, 9.373], [5.425, 1.637, 8.568], [10.175, 7.495, 3.393], [0.101, 1.238, 6.858], [4.209, 8.145, 7.129], [8.427, 1.094, 4.534], [0.239, 5.275, 1.626], [0.183, 5.303, 6.572], [5.657, 4.562, 2.356], [1.408, 1.417, 3.928], [5.407, 8.258, 2.252], [7.266, 8.779, 4.2], [6.577, 3.953, 10.073], [8.579, 7.155, 5.86], [7.797, 6.092, 2.044], [2.386, 4.359, 4.829], [3.835, 3.083, 0.682]], "Hf": [[7.872, 3.961, 7.316], [1.544, 9.238, 1.9], [2.017, 6.505, 9.086], [4.561, 4.563, 7.618], [5.265, 5.955, 4.905], [8.999, 4.107, 4.044], [6.384, 1.239, 2.215], [6.952, 9.52, 7.328], [0.723, 3.512, 8.948], [3.238, 6.432, 2.152], [3.919, 8.96, 10.024], [8.158, 9.188, 1.058]], "O": [[3.044, 0.679, 4.268], [8.437, 2.258, 3.144], [6.376, 3.111, 1.427], [6.16, 4.576, 6.104], [5.57, 1.486, 4.195], [2.338, 2.943, 3.747], [1.515, 5.034, 7.719], [0.703, 0.912, 2.364], [9.907, 8.438, 1.817], [10.176, 3.678, 2.322], [5.166, 6.483, 2.938], [2.952, 8.241, 8.39], [7.245, 7.77, 2.377], [4.979, 3.145, 9.496], [9.883, 2.304, 10.144], [0.37, 7.014, 6.047], [0.631, 4.43, 5.065], [0.682, 9.628, 6.867], [9.021, 5.748, 0.748], [3.398, 3.891, 6.193], [1.171, 5.063, 0.097], [3.505, 8.636, 2.308], [9.769, 3.066, 7.243], [3.188, 5.802, 4.192], [8.942, 8.158, 4.476], [7.545, 10.133, 5.516], [5.507, 8.15, 8.499], [9.293, 5.958, 3.144], [3.84, 5.64, 9.122], [4.922, 7.421, 0.659], [8.879, 0.615, 7.657], [6.474, 5.453, 0.859], [10.237, 1.323, 5.036], [5.598, 2.459, 7.046], [4.438, 6.431, 6.665], [7.177, 4.904, 3.303], [4.99, 3.802, 3.947], [2.327, 7.588, 0.545], [7.607, 2.903, 9.065], [9.302, 9.778, 9.728], [3.114, 8.513, 5.689], [4.064, 0.602, 8.974], [0.192, 7.523, 8.938], [9.248, 5.196, 8.307], [8.434, 8.114, 7.378], [2.178, 10.117, 0.196], [7.807, 2.758, 5.427], [5.095, 9.639, 6.49], [6.496, 5.201, 8.627], [5.48, 9.049, 3.858], [1.424, 1.698, 7.968], [8.079, 1.065, 0.948], [1.272, 6.429, 2.541], [3.952, 4.582, 1.582], [7.826, 10.148, 3.104], [6.777, 7.334, 5.353], [1.156, 8.743, 3.917], [2.399, 2.727, 10.023], [4.247, 1.808, 1.877], [7.65, 7.605, 9.933], [5.89, 9.75, 1.2], [6.729, 0.513, 8.89], [8.687, 5.342, 5.874]]}}, "structure_relaxed_by_dft": {"cubic_cell_side_angstrom": 10.234, "positions_angstrom": {"Al": [[2.407, 1.134, 9.253], [4.217, 9.715, 4.902], [1.357, 8.469, 5.672], [5.958, 2.894, 5.308], [9.599, 2.043, 1.688], [9.817, 9.043, 8.16], [9.013, 6.566, 9.401], [6.003, 6.72, 9.638], [3.947, 2.194, 3.593], [8.462, 1.24, 9.37], [5.421, 1.637, 8.559], [10.162, 7.487, 3.392], [0.094, 1.243, 6.847], [4.208, 8.145, 7.127], [8.41, 1.085, 4.528], [0.237, 5.274, 1.625], [0.185, 5.292, 6.576], [5.653, 4.556, 2.349], [1.4, 1.412, 3.92], [5.394, 8.246, 2.254], [7.254, 8.761, 4.199], [6.578, 3.942, 10.06], [8.576, 7.144, 5.86], [7.788, 6.086, 2.026], [2.375, 4.353, 4.813], [3.832, 3.072, 0.682]], "Hf": [[7.863, 3.953, 7.3], [1.536, 9.205, 1.893], [2.025, 6.507, 9.074], [4.554, 4.56, 7.608], [5.242, 5.948, 4.898], [8.985, 4.098, 4.038], [6.369, 1.233, 2.22], [6.949, 9.501, 7.332], [0.723, 3.508, 8.944], [3.237, 6.415, 2.137], [3.925, 8.969, 10.032], [8.134, 9.174, 1.053]], "O": [[3.037, 0.686, 4.276], [8.411, 2.253, 3.139], [6.372, 3.103, 1.424], [6.153, 4.582, 6.087], [5.555, 1.483, 4.204], [2.327, 2.942, 3.726], [1.539, 5.019, 7.711], [0.692, 0.904, 2.361], [9.878, 8.42, 1.816], [10.157, 3.672, 2.317], [5.159, 6.472, 2.929], [2.953, 8.244, 8.385], [7.228, 7.757, 2.381], [4.978, 3.141, 9.491], [9.875, 2.292, 10.137], [0.377, 7.004, 6.044], [0.625, 4.417, 5.065], [0.683, 9.623, 6.856], [9.009, 5.736, 0.728], [3.415, 3.875, 6.156], [1.188, 5.062, 0.108], [3.505, 8.631, 2.3], [9.758, 3.061, 7.235], [3.178, 5.797, 4.181], [8.928, 8.139, 4.47], [7.54, 10.11, 5.516], [5.511, 8.14, 8.484], [9.288, 5.946, 3.124], [3.882, 5.668, 9.131], [4.91, 7.414, 0.663], [8.87, 0.607, 7.655], [6.46, 5.445, 0.848], [10.217, 1.327, 5.026], [5.607, 2.484, 7.053], [4.427, 6.425, 6.666], [7.171, 4.899, 3.291], [4.99, 3.798, 3.933], [2.327, 7.582, 0.542], [7.615, 2.9, 9.06], [9.293, 9.764, 9.723], [3.121, 8.502, 5.683], [4.061, 0.609, 8.97], [0.201, 7.519, 8.935], [9.257, 5.208, 8.273], [8.434, 8.093, 7.38], [2.181, 10.115, 0.206], [7.794, 2.754, 5.422], [5.089, 9.65, 6.496], [6.493, 5.181, 8.604], [5.473, 9.039, 3.857], [1.421, 1.699, 7.953], [8.066, 1.063, 0.953], [1.269, 6.446, 2.534], [3.953, 4.569, 1.577], [7.809, 10.131, 3.1], [6.765, 7.328, 5.361], [1.155, 8.739, 3.915], [2.402, 2.727, 9.999], [4.243, 1.8, 1.876], [7.624, 7.59, 9.92], [5.879, 9.737, 1.192], [6.722, 0.516, 8.893], [8.672, 5.335, 5.861]]}}, "run_times": ["melt and quench on the learned potential PET-MAD-S 1.6 (with VASP's single points, to correct its pressure), 6 runs (98 to 101 atoms): 2,748 to 7,557 s each on 4 vCPUs (AMD EPYC, Intel Xeon).", "r²SCAN+rVV10 relaxation in VASP, 6 runs (98 to 101 atoms): 226 to 454 s each on 16 vCPUs (AMD EPYC, Intel Xeon).", "r²SCAN response to a field in VASP, 4 runs (98 to 101 atoms): 1,111 to 1,582 s each on 16 vCPUs (AMD EPYC).", "r²SCAN+rVV10 force constants in VASP, 4 runs (98 to 101 atoms): 453 to 739 s each on 16 vCPUs (AMD EPYC, Intel Xeon).", "r²SCAN+rVV10 elastic constants in VASP, 6 runs (98 to 101 atoms): 633 to 1,198 s each on 16 vCPUs (AMD EPYC, Intel Xeon).", "HSE06 levels in VASP, 4 runs (98 to 101 atoms): 102 to 175 s each on 16 vCPUs (AMD EPYC, Intel Xeon).", "r²SCAN optical spectrum in VASP, 4 runs (98 to 101 atoms): 347 to 877 s each on 16 vCPUs (AMD EPYC)."]}